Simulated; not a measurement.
{"formula": "CaIn2F8", "space_group": "C2/m", "property": "point defect", "of": {"defect": "Zr on In's site"}, "method": {"name": "r²SCAN supercell at one k-point, searched from several starting structures in PBEsol, corrected for its size, and set against HSE06's band edges", "program": "VASP 6.6.1, with our DFT code for the band edges and the permittivity, and pydefect 0.10.1 for the correction"}, "notes": ["Charges from +1 to −1 were calculated, in a supercell of 88 atoms whose images lie 11.5 Å apart. There, at one mean-value k-point, away from Γ, VASP relaxed eleven defect structures with PBEsol, and then, with r²SCAN, the best at each charge that the defect held. A relaxation stops, often at its first step in the second functional, once it is predicted to gain under 4 meV more in the first or 8 meV in the second, and that gain is counted. One that runs out of steps may have up to 50 meV left. The size correction (after Kumagai and Oba) uses a static permittivity of 5.0 to 10.6 by axis.", "The remaining notes are on the crystal's structure and ground state.", "The gap of a halide in r²SCAN is typically 25 to 35% too narrow, by our tests."], "caution": "Some of these results are doubtful; see the notes after them.", "values": {"host_band_gap_eV": 6.9, "stable_charges": [1, 0], "further_charges_may_be_stable": true, "transition_levels": [{"charges": "+1/0", "above_valence_band_eV": 5.5, "below_conduction_band_eV": 1.4, "kind": "electron localised at the defect"}], "formation_energy_with_fermi_level_at_valence_band_top_eV": {"+1": -5.03, "0": 0.47, "-1": 7.78}, "formation_energy_with_fermi_level_in_mid_gap_eV": -1.58, "growth_for_these_energies": {"favours_the_defect": "most", "chemical_potentials_from_elements_at_0_K_eV": {"Zr": -5.66, "In": -0.05}, "in_equilibrium_with": ["the phases into which the crystal would decompose, in its place", "solid CaF₂ from the Materials Project", "solid InF₃ from the Materials Project", "solid InF₂ from Alexandria", "solid Ca₅Zr₃F₂₂ from the Materials Project"]}, "unpaired_electrons": {"+1": 0, "0": 1}, "capture_of_a_carrier": {"charge_before": 0, "captures": "hole", "zero_phonon_line_eV": 5.51, "relaxation_energy_eV": 2.31, "mean_phonon_energy_meV": 42, "huang_rhys_factor": 54.6, "classical_barrier_to_nonradiative_capture_eV": 1.1, "emission_peak_if_radiative_eV": 3.19, "emission_width_at_300_K_eV": 0.9}}, "structure": {"cell": {"a": 8.886, "b": 6.689, "c": 5.512, "beta": 103.21}, "sites": [["Ca", "2a", 0, 0, 0], ["In", "4i", 0.3192, 0, 0.5561], ["F", "4i", 0.1883, 0, 0.811], ["F", "4i", 0.438, 0, 0.2683], ["F", "8j", 0.1433, 0.1921, 0.3206]], "relaxed_in": "r²SCAN", "starting_structure": "a calculated one from the Alexandria database"}, "ground_state": {"method": "r²SCAN", "program": "our DFT code", "energy_above_hull_meV_per_atom": 33, "magnetic_order": "none"}, "notes_on_the_results": {"notes": ["Aligned by the mean electrostatic potential, HSE06's valence-band top lies 1.09 eV below r²SCAN's, and its conduction-band bottom 0.37 eV above r²SCAN's, whose gap is 5.45 eV with the supercell's settings. Unless it is said below, a deep level stays put while those edges move, so its depth changes by that edge's shift.", "At the level (+1/0) the electron is localised on a single In (one with 7 F neighbours). Its energy is taken from the orbital that it fills, in the distorted cell with that orbital empty, since r²SCAN would spread it out, and moves with the conduction-band bottom from r²SCAN to HSE06. It isn't known whether the defect can turn negative, since no starting structure put a second electron into the first one's distortion.", "At a charge of +1, it has 7 F at 1.98 to 2.12 Å, where In had 7 F at 2.02 to 2.20 Å. At a charge of 0 the defect has the localised electron. 59% of its orbital is on one In. The In's 7 bonds to F, of 2.00 to 2.21 Å, lengthen by between 0.05 and 0.52 Å.", "At a charge of −1 it or the atoms near it can rearrange, but the best such structure that was found misses being stable by 0.40 eV where it comes nearest: it has 7 F at 1.96 to 2.21 Å, where In had 7 F at 2.02 to 2.20 Å, and one F atom has moved 1.1 Å off its site.", "These energies put the crystal 33 meV per atom above its competing phases of other formulas, so it is taken as level with them, which narrows the chemical potentials' range or fixes them.", "At a charge of 0 the defect can capture a hole from the valence-band top, which frees 5.51 eV. The atoms then move, by 4.8 amu^½ Å in mass-weighted distance, and give 2.31 eV to phonons, so the emission peaks at 3.19 eV. Of that relaxation, 0.55 eV is the correction for the cell's size, mostly for the ions' polarisation beyond it. The motion and its forces are only those within the cell. By the forces that set off that motion, the phonons' mean energy is 42 meV, and so the Huang–Rhys factor is 55. That makes the band 0.74 eV wide at half its height in the cold, and 0.90 eV at 300 K. The two states' parabolas cross 1.1 eV up, which is the classical barrier to capture without light. Any error in HSE06's gap passes into these energies. Stiff modes rule the phonons' mean energy, so the Huang–Rhys factor is a lower bound. This isn't the light of a transition within Zr's own d or f shells, which wasn't calculated. The hole is taken from its band's edge, though by this method it first traps itself in this crystal, by 1.89 eV, which would lower the zero-phonon line by as much. In our tests in GaN, this method's emission peaks were 0.15 to 0.9 eV too low.", "Where Zr has a partly filled d or f shell, its levels are less sure, since r²SCAN misplaces such a shell. At a charge of −1 the extra electrons spread widely from each of the search's usual starting structures that settled in PBEsol, whose conduction band lies too low. So four distorted starting structures were relaxed again at a k-point where that band lies 0.32 eV higher. The lowest structure that kept those electrons localised was relaxed in r²SCAN at the usual k-point, and kept them there too.", "By this method an electron also traps itself in the perfect crystal, by 0.52 eV, so no more than the rest of its depth binds it to the defect.", "F₂ is taken as no richer than at 1000 K and 1 bar, and all else is at 0 K. With the Fermi level less than 5.03 eV above the valence-band top its energy is below zero, so it would form until it had pushed the Fermi level back.", "Only the nearest neighbours are listed, so longer bonds may be left out. HSE06 often makes so wide a gap too narrow, by a few tenths of an eV or, in the widest, by over 2 eV, so levels may lie further from one edge or both than is given, and one just inside the true gap may be missed. The edges' error also passes into the formation energies of charged states, and of those with a shallow or localised carrier."], "on_the_method": {"known_error": "Twenty donors' levels were 0.15 eV from measured ones on average, but the seven deeper than 0.1 eV were 0.4 off and the worst 1.4; formation energies were 0.5 eV off for Schottky and Frenkel pairs, nearly all in halides, and a like calculation of neutral oxygen vacancies was 0.8 eV off."}}, "run_times": {"this_property": ["Our DFT code, r²SCAN single point (11 atoms, 60 k-points): 13 s on 4 vCPUs (Intel Xeon).", "Our DFT code, HSE06 single point (11 atoms, 36 k-points): 15 s on 16 vCPUs (AMD EPYC).", "Our DFT code, r²SCAN single point with band energies (11 atoms, 147 k-points, bands at 4 k-points): 11 s on 4 vCPUs (Intel Xeon).", "Our DFT code, r²SCAN DFPT Γ-point phonons, permittivity and Born charges with their ground state (11 atoms, 60 k-points, further k-points of its own for the field's response): 20 s on 16 vCPUs (AMD EPYC).", "pydefect, finite-size charge corrections, 18 runs: 2 to 4 s each on 4 vCPUs, summing to 47 s.", "Its runs, timed or not, include those on the perfect crystal, and any on an element, but not those behind its hull of competing phases."]}}